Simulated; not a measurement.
{"formula": "La8AuSn2", "space_group": "C2/m", "property": "optical response and colour of a metal", "method": {"name": "r²SCAN", "program": "dft", "known_error": "In our tests on 21 metals, its reflectance near 633 nm missed the measured one by 4 percentage points in the median, but by 19 to 28 in copper, TiN and AuAl₂, and in an earlier test by 38 in VN."}, "notes": ["The spectrum is that of independent particles, without local fields or spin–orbit coupling. The free electrons' damping isn't calculated, but taken as 0.1 eV. The transitions between bands are smeared by 0.1 eV, and their lifetimes, which would smooth peaks and dips, are left out.", "A reflectance is a flat surface's at normal incidence, and the colour is that of its mirror reflection in daylight. They and ε are means over polarisations. The film is free-standing and has that mean ε, and the sunlight is AM1.5G. The sphere is far smaller than the wavelength, and a value for a range is a mean over photon energy.", "r²SCAN misplaces the f levels of La, so the transitions from or to them are unreliable.", "The lowest plasmon is taken as the first energy at which ε₁ rises through zero with an ε₂ under 2, or under 5 if that zero is sharp. The strongest peak of energy loss can lie far higher. Over 8 eV ε₁ often grazes zero, so the plasmon can be many eV wide, and another zero could have counted. Its energy hasn't been tested against measurement."], "values": {"unscreened_plasma_energy_of_free_electrons_eV": 2.0, "least_unscreened_plasma_energy_over_polarisations_eV": 1.59, "polarisation_of_plasmon_and_onset": "in the direction in which the crystal conducts best", "lowest_plasmon_eV": 11.52, "interband_onset_eV": null, "reflectance_percent": {"450 nm": 54, "550 nm": 56, "633 nm": 59, "650 nm": 59}, "permittivity_at_633_nm": {"ε1": -5.3, "ε2": 19}, "interband_ε2": {"0.5 eV": 79, "0.75 eV": 53, "1 eV": 41, "1.25 eV": 32, "1.5 eV": 28, "2 eV": 18, "3 eV": 12, "5 eV": 5.5}, "plasmonic_quality_−ε1/ε2_at_633_nm": 0.29, "colour_CIELAB": {"L*": 80, "a*": 1, "b*": 3, "C*": 3}, "sunlight_absorbed_by_an_opaque_piece_percent": 39, "daylight_through_a_10_nm_film_percent": 26, "width_of_hyperbolic_range_eV": 0.0, "absorption_of_a_small_sphere_in_water_um2_per_um3": {"400 to 700 nm": 18, "700 to 1350 nm": 4.8}, "mean_interband_ε2_from_800_to_2500_nm": 44}, "structure": {"cell": {"a": 20.315, "b": 5.311, "c": 7.069, "beta": 106.31}, "sites": [["La", "4i", 0.0902, 0, 0.4653], ["La", "4i", 0.1536, 0, 0.9932], ["La", "4i", 0.2827, 0, 0.6902], ["La", "4i", 0.4866, 0, 0.2168], ["Au", "2a", 0, 0, 0], ["Sn", "4i", 0.3234, 0, 0.2614]], "relaxed_in": "r²SCAN", "starting_structure": "a calculated one from the Alexandria database"}, "ground_state": {"method": "r²SCAN", "program": "dft", "energy_above_hull_meV_per_atom": 51, "magnetic_order": "none"}, "notes_on_the_results": {"notes": ["The free electrons' plasma energy is 2.00 eV (2.2 along b, 2.2 along c and 1.6 perpendicular to the bc plane). The plasmon is given for light polarised in the direction in which the crystal conducts best. That polarisation's ε₁ first rises through zero at 0.25 eV, but with an ε₂ of 147 that is too damped to count as a plasmon. The lowest zero that is sharp, or has little loss, is the plasmon at 11.52 eV.", "For light polarised in the direction in which the crystal conducts best, the ε₂ of the transitions between bands is already over 1 at 0.3 eV, the lowest energy that is looked at, so no onset is given. A clear window, in which it stays under 1 just above the plasmon, is looked for only where the plasmon lies under 5 eV.", "At 633 nm, depending on the polarisation, the reflectance runs from 57 to 61%, a contrast of 4 points.", "The absorption of a small sphere of it in water has no strong, clear peak between 0.5 and 5 eV, but rises to 86 μm² per μm³ by 5 eV. The sphere's plasmon needs ε₁ near −3.5 and a small ε₂.", "From 0.3 eV, the lowest energy that is looked at, to 1.07 eV, ε₁ is negative for one polarisation and positive for another, and that is the widest of several such stretches. But to count as hyperbolic it has to be larger in size than ε₂ in both, and no such range is 0.05 eV wide. Within that stretch it comes nearest at 0.52 eV, where ε is −19 + 90i along c and 15 + 66i perpendicular to the bc plane."]}, "run_times": {"this_property": ["r²SCAN single point with independent-particle optics (11 atoms, 196 k-points, 263 bands, k·p interpolation between the k-points): 98 s on 16 vCPUs (AMD EPYC)."]}}